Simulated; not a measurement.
{"material": "Pm-3m Cu₃Au(110) on Cmcm TiSi₂(021)", "family": "joints between two conductors", "design": {"substrate": "TiSi2 Cmcm", "film": "Cu3Au", "fit": 1}, "method": "One abrupt interface between two stoichiometric slabs in vacuum, at 0 K, with the film strained to the substrate. Indices are on the axes of each space group's standard setting. Each crystal was relaxed beforehand in r²SCAN+rVV10 in VASP. The learned potential PET-MAD ranked its faces and endings, and with D3 chose the arrangement, and but for magnetic metals and some other magnets set the film's thinning and inner displacements and each slab's far face, which DFT holds as they are. r²SCAN+rVV10 in our DFT code (PAW, 480 eV, dipole correction) relaxed up to 6 Å on each side of the interface, and the same atoms of each slab alone, for up to three pairs of endings. The values are those of the pair with the highest work of separation less the cost of its two cuts, which is the potential's less what the bare slabs gain in DFT.", "check_against_measurements": {"summary": "The works were compared with published values for 30 pairs. The 6 pairs of solid elements, whose values rest on estimated surface energies, were 0.27 J/m² off (root mean square), but the 24 of a metal on a carbide, nitride or boride, mostly measured as liquid drops and then raised by 28% (the median by which the solid metals' calculated surface energies exceed their liquids' measured surface tensions), were 1.3 J/m² too high on average, and their differences hardly beat predicting none (1.15 against 1.26 J/m²). The work functions of 41 faces, nearly all of elements, were 0.31 eV off, and 0.11 eV too low on average. Works between other compounds, and the distance, are unchecked. About a fifth of the library was added after this comparison: most of its magnets, ordered alloys and semimetals, every crystal of over 24 atoms, and those with Pr, Nd or a noble gas.", "properties": {"work of separation": {"bar": "missed, with an error in a change of 1.18 J/m², against a bar of 0.45 and 1.44 for predicting no change", "least_change_taken_as_resolved": "1.45 J/m²"}, "contact potential": {"bar": "missed, with an error in a change of 0.41 eV, against a bar of 0.30 and 0.82 for predicting no change", "least_change_taken_as_resolved": "0.45 eV"}}}, "warnings": ["Nothing tests how far the two crystals would react in time, or whether this interface could be grown. Other faces, endings or oxygen contents can give very different values."], "substrate": {"formula": "TiSi2", "space_group": "Cmcm", "lattice_lengths_A": [3.522, 13.501, 3.563], "face": "(021)", "cells_in_the_ending": 1, "outer_planes_before_relaxing": "Si, Si at 0.4 Å, Ti₂ at 1.2 Å, Si at 1.9 Å", "on_the_relaxed_bare_face": "each element's outermost atom lies at a depth of 0.0 Å for Si and 1.0 Å for Ti", "bare_work_function_eV": 4.9}, "film": {"formula": "Cu3Au", "space_group": "Pm-3m", "lattice_lengths_A": [3.726, 3.726, 3.726], "face": "(110)", "cells_in_the_ending": 1, "outer_planes_before_relaxing": "Cu₂, CuAu at 1.3 Å, Cu₂ at 2.6 Å", "on_the_relaxed_bare_face": "each element's outermost atom lies at a depth of 0.0 Å for Cu and 1.0 Å for Au", "note": "The lattice lengths are the unstrained crystal's, and the bare levels the strained film's.", "bare_work_function_eV": 4.49}, "fit": "4 cells of Cu₃Au(110) on 3 of TiSi₂(021), with [1-1-2] along [31-2], in 80.7 Å² and 152 atoms; the film is strained by +2.4% and +0.3% in the plane and −1.0% along its normal", "values": {"work_of_separation_J_per_m2": 3.08, "shortest_distance_across_A": 2.27, "contact_potential_eV": -0.41}, "standard_errors": {"work_of_separation_J_per_m2": 0.03, "contact_potential_eV": 0.11, "shortest_distance_across_A": 0.03}, "definitions": {"work_of_separation_J_per_m2": "The energy to part the interface into two relaxed slabs, with the film still strained.", "shortest_distance_across_A": "The shortest distance between an atom of the substrate and one of the film.", "contact_potential_eV": "The film's work function less the substrate's, on the bare faces that join.", "standard_errors": "Rough allowances for tied endings, a field in a slab, charge in r²SCAN's bands or a semimetal's gap on the k-mesh. They aren't statistical, and leave out the method's own error."}, "search": ["the learned potential PET-MAD, with D3's dispersion, relaxed 32 placings of 2 pairs of endings, and has a work of separation of 3.46 J/m² for this one", "TiSi₂ ends, before relaxing and in one cell of its face, in Si, Si at 0.4 Å, Ti₂ at 1.2 Å, Si at 1.9 Å", "Cu₃Au ends, before relaxing and in one cell of its face, in Cu₂, CuAu at 1.3 Å, Cu₂ at 2.6 Å"], "other_endings": ["in the same DFT with Cu₃Au ending in CuAu, Cu₂ at 1.3 Å, CuAu at 2.6 Å, which ranks 0.05 J/m² behind: contact potential −0.19 eV and work of separation 3.03 J/m², with a bare work function of 4.71 eV for Cu₃Au and Cu–Si nearest across (its joined cell's furthest atom, of Si, moved 0.39 Å)", "another pair of endings ties with the first, in this ranking or in the potential's alone, so its values could have come first"], "bonding": "shortest distance across 2.27 Å (Cu–Si, the film's atom first); contacts within 1.17 times their covalent radii and 0.7 Å of both atoms' shortest: Cu–Si 24.8 per nm² at 2.27–2.70 Å, Cu–Ti 9.9 per nm² at 2.56–2.78 Å, Au–Si 5.0 per nm² at 2.57–2.83 Å", "structure": {"cell_A": [[5.284, 7.633, 0.0], [-5.284, 7.633, 0.0], [0.0, 0.0, 38.4]], "symbols": "Si Si Ti Ti Si Si Si Si Ti Ti Si Si Si Si Ti Ti Si Si Si Si Ti Ti Si Si Si Si Ti Ti Si Si Si Si Ti Ti Si Si Si Si Ti Ti Si Si Si Si Ti Ti Si Si Si Si Ti Ti Si Si Si Si Ti Ti Si Si Si Si Ti Ti Si Si Si Si Ti Ti Si Si Cu Au Cu Cu Cu Au Cu Cu Cu Au Cu Cu Cu Au Cu Cu Cu Au Cu Cu Cu Au Cu Cu Cu Au Cu Cu Cu Au Cu Cu Cu Au Cu Cu Cu Au Cu Cu Cu Au Cu Cu Cu Au Cu Cu Cu Au Cu Cu Cu Au Cu Cu Cu Au Cu Cu Cu Au Cu Cu Cu Au Cu Cu Cu Au Cu Cu Cu Au Cu Cu Cu Au Cu Cu", "substrate_atoms": 72, "positions_from_the_learned_potential_A": [[1.76, 10.29, 6.99], [-3.52, 6.15, 7.35], [-0.0, 8.67, 8.04], [-0.0, 11.91, 8.27], [0.0, 14.5, 8.87], [1.76, 10.08, 9.3], [1.76, 12.31, 10.1], [0.0, 7.74, 10.5], [-0.0, 10.3, 11.17], [-0.0, 13.61, 11.43], [1.76, 8.54, 12.05], [1.76, 11.66, 12.42], [-3.52, 6.25, 13.26], [0.0, 9.37, 13.62], [0.0, 11.94, 14.25], [0.01, 15.22, 14.53], [1.76, 10.19, 15.15], [-3.52, 5.6, 15.6], [0.04, 7.79, 16.34], [0.02, 11.04, 16.81], [-0.07, 13.61, 17.37], [1.76, 9.21, 17.47], [1.76, 11.71, 18.53], [-3.51, 7.66, 18.83], [-1.76, 10.29, 6.99], [3.52, 6.15, 7.35], [-3.52, 8.67, 8.04], [1.76, 4.28, 8.27], [1.76, 6.87, 8.87], [-1.76, 10.08, 9.3], [-1.76, 12.31, 10.1], [-3.52, 7.74, 10.5], [1.76, 2.67, 11.17], [1.76, 5.97, 11.43], [-1.76, 8.54, 12.05], [-1.76, 11.66, 12.42], [3.52, 6.25, 13.26], [-3.52, 9.36, 13.63], [1.76, 4.29, 14.25], [1.76, 7.59, 14.5], [-1.74, 10.17, 15.16], [3.5, 5.57, 15.58], [-3.52, 7.79, 16.43], [1.77, 3.33, 16.77], [1.76, 5.93, 17.4], [-1.69, 9.16, 17.49], [-1.77, 11.56, 18.42], [3.44, 7.66, 18.71], [-0.0, 2.65, 6.99], [-0.0, 6.15, 7.35], [3.52, 8.67, 8.04], [-1.76, 4.28, 8.27], [-1.76, 6.87, 8.87], [-0.0, 2.44, 9.3], [-0.0, 4.68, 10.1], [3.52, 7.74, 10.5], [-1.76, 2.67, 11.17], [-1.76, 5.97, 11.43], [-0.0, 0.9, 12.05], [-0.0, 4.03, 12.42], [0.0, 6.25, 13.26], [3.52, 9.37, 13.62], [-1.76, 4.31, 14.25], [-1.76, 7.59, 14.53], [-0.01, 2.54, 15.16], [0.02, 5.57, 15.58], [3.48, 7.79, 16.35], [-1.78, 3.4, 16.81], [-1.69, 5.97, 17.37], [-0.06, 1.53, 17.49], [0.02, 3.92, 18.42], [0.08, 7.65, 18.71], [1.75, 11.51, 31.35], [-0.9, 3.88, 31.41], [0.43, 1.97, 30.19], [3.06, 9.6, 30.18], [-0.9, 3.88, 28.84], [1.74, 11.51, 28.82], [3.07, 9.6, 27.56], [0.42, 1.97, 27.55], [1.74, 11.51, 26.26], [-0.9, 3.88, 26.26], [0.42, 1.97, 24.95], [3.06, 9.6, 24.95], [-0.9, 3.88, 23.67], [1.74, 11.49, 23.65], [3.06, 9.59, 22.33], [0.42, 1.97, 22.42], [1.75, 11.43, 21.0], [-0.89, 3.88, 21.09], [0.53, 1.99, 19.93], [3.1, 9.75, 19.68], [1.75, 7.69, 31.35], [4.39, 7.69, 31.41], [0.43, 13.42, 30.19], [3.06, 5.79, 30.18], [4.38, 7.69, 28.84], [1.74, 7.69, 28.82], [3.07, 5.79, 27.56], [0.42, 13.42, 27.55], [1.74, 7.7, 26.26], [4.38, 7.7, 26.26], [0.42, 13.42, 24.95], [3.06, 5.79, 24.95], [4.38, 7.7, 23.67], [1.74, 7.71, 23.61], [3.06, 5.8, 22.37], [0.41, 13.41, 22.42], [1.75, 7.72, 20.74], [4.39, 7.69, 21.09], [0.54, 13.39, 19.91], [3.07, 5.7, 19.8], [1.75, 3.88, 31.35], [-0.9, 11.51, 31.41], [0.43, 9.6, 30.19], [-2.22, 9.6, 30.18], [-0.9, 11.51, 28.84], [1.74, 3.88, 28.82], [-2.22, 9.6, 27.56], [0.42, 9.6, 27.55], [1.74, 3.88, 26.26], [-0.9, 11.51, 26.26], [0.42, 9.6, 24.95], [-2.22, 9.6, 24.95], [-0.9, 11.51, 23.67], [1.74, 3.89, 23.67], [-2.21, 9.61, 22.42], [0.43, 9.59, 22.33], [1.75, 3.94, 21.04], [-0.9, 11.51, 21.09], [0.4, 9.75, 19.68], [-2.32, 9.62, 19.93], [-3.54, 7.69, 31.35], [-0.9, 7.69, 31.41], [0.43, 5.78, 30.19], [-2.22, 5.79, 30.18], [-0.9, 7.69, 28.84], [-3.54, 7.69, 28.82], [-2.22, 5.79, 27.56], [0.42, 5.79, 27.55], [-3.54, 7.7, 26.26], [-0.9, 7.7, 26.26], [0.42, 5.79, 24.95], [-2.22, 5.79, 24.95], [-0.9, 7.7, 23.67], [-3.54, 7.69, 23.7], [-2.21, 5.78, 22.41], [0.43, 5.8, 22.37], [-3.54, 7.71, 21.16], [-0.88, 7.69, 21.09], [0.43, 5.7, 19.8], [-2.32, 5.75, 19.91]], "relaxed_positions_A": [[1.76, 10.29, 6.99], [-3.52, 6.15, 7.35], [-0.0, 8.67, 8.04], [-0.0, 11.91, 8.27], [0.0, 14.5, 8.87], [1.76, 10.08, 9.3], [1.76, 12.31, 10.1], [0.0, 7.74, 10.5], [-0.0, 10.3, 11.17], [-0.0, 13.61, 11.43], [1.76, 8.54, 12.05], [1.76, 11.66, 12.42], [-3.52, 6.25, 13.26], [0.0, 9.38, 13.65], [0.0, 11.97, 14.27], [0.0, 15.24, 14.57], [1.76, 10.22, 15.18], [-3.52, 5.64, 15.63], [0.04, 7.82, 16.39], [0.02, 11.08, 16.87], [-0.07, 13.66, 17.44], [1.76, 9.26, 17.52], [1.76, 11.72, 18.57], [-3.52, 7.65, 18.87], [-1.76, 10.29, 6.99], [3.52, 6.15, 7.35], [-3.52, 8.67, 8.04], [1.76, 4.28, 8.27], [1.76, 6.87, 8.87], [-1.76, 10.08, 9.3], [-1.76, 12.31, 10.1], [-3.52, 7.74, 10.5], [1.76, 2.67, 11.17], [1.76, 5.97, 11.43], [-1.76, 8.54, 12.05], [-1.76, 11.66, 12.42], [3.52, 6.25, 13.26], [-3.52, 9.38, 13.66], [1.76, 4.32, 14.26], [1.76, 7.59, 14.53], [-1.75, 10.2, 15.2], [3.51, 5.62, 15.59], [-3.52, 7.83, 16.49], [1.76, 3.37, 16.83], [1.76, 5.97, 17.44], [-1.67, 9.21, 17.54], [-1.79, 11.62, 18.45], [3.42, 7.66, 18.74], [-0.0, 2.65, 6.99], [-0.0, 6.15, 7.35], [3.52, 8.67, 8.04], [-1.76, 4.28, 8.27], [-1.76, 6.87, 8.87], [-0.0, 2.44, 9.3], [-0.0, 4.68, 10.1], [3.52, 7.74, 10.5], [-1.76, 2.67, 11.17], [-1.76, 5.97, 11.43], [0.0, 0.9, 12.05], [0.0, 4.03, 12.42], [0.0, 6.25, 13.26], [3.52, 9.38, 13.65], [-1.77, 4.34, 14.26], [-1.76, 7.6, 14.57], [-0.01, 2.57, 15.2], [0.01, 5.62, 15.59], [3.48, 7.82, 16.39], [-1.78, 3.45, 16.87], [-1.69, 6.02, 17.44], [-0.09, 1.58, 17.54], [0.02, 3.99, 18.45], [0.1, 7.66, 18.74], [1.75, 11.52, 31.41], [-0.89, 3.88, 31.47], [0.43, 1.98, 30.25], [3.07, 9.61, 30.24], [-0.89, 3.88, 28.9], [1.75, 11.52, 28.88], [3.07, 9.61, 27.62], [0.42, 1.98, 27.61], [1.75, 11.52, 26.32], [-0.89, 3.89, 26.32], [0.43, 1.98, 25.01], [3.07, 9.61, 25.01], [-0.89, 3.88, 23.72], [1.75, 11.5, 23.7], [3.07, 9.6, 22.4], [0.42, 1.98, 22.48], [1.75, 11.41, 21.07], [-0.88, 3.88, 21.13], [0.54, 2.02, 19.99], [3.09, 9.72, 19.78], [1.75, 7.7, 31.41], [4.39, 7.7, 31.47], [0.43, 13.42, 30.25], [3.07, 5.79, 30.24], [4.39, 7.7, 28.9], [1.75, 7.7, 28.88], [3.07, 5.79, 27.62], [0.42, 13.43, 27.61], [1.75, 7.7, 26.32], [4.39, 7.7, 26.32], [0.43, 13.43, 25.01], [3.07, 5.79, 25.01], [4.39, 7.7, 23.72], [1.75, 7.72, 23.67], [3.07, 5.82, 22.44], [0.42, 13.42, 22.48], [1.75, 7.71, 20.87], [4.39, 7.7, 21.13], [0.55, 13.39, 19.98], [3.07, 5.72, 19.87], [1.75, 3.88, 31.41], [-0.89, 11.52, 31.47], [0.43, 9.61, 30.25], [-2.21, 9.61, 30.24], [-0.89, 11.52, 28.9], [1.75, 3.88, 28.88], [-2.21, 9.61, 27.62], [0.42, 9.61, 27.61], [1.75, 3.89, 26.32], [-0.89, 11.52, 26.32], [0.43, 9.61, 25.01], [-2.21, 9.61, 25.01], [-0.89, 11.52, 23.72], [1.75, 3.89, 23.72], [-2.21, 9.61, 22.48], [0.43, 9.6, 22.4], [1.75, 3.98, 21.12], [-0.9, 11.51, 21.13], [0.42, 9.72, 19.77], [-2.33, 9.66, 19.99], [-3.53, 7.7, 31.41], [-0.89, 7.7, 31.47], [0.43, 5.79, 30.25], [-2.21, 5.79, 30.24], [-0.89, 7.7, 28.9], [-3.53, 7.7, 28.88], [-2.21, 5.79, 27.62], [0.42, 5.79, 27.61], [-3.54, 7.7, 26.32], [-0.89, 7.7, 26.32], [0.43, 5.79, 25.01], [-2.21, 5.79, 25.01], [-0.89, 7.7, 23.72], [-3.54, 7.69, 23.76], [-2.2, 5.78, 22.47], [0.43, 5.82, 22.44], [-3.53, 7.72, 21.21], [-0.89, 7.7, 21.12], [0.44, 5.72, 19.87], [-2.33, 5.76, 19.98]], "largest_force_eV_per_A": 0.023}, "run_times": ["structure search with the learned potential PET-MAD and D3 (152 atoms): 234 s on 16 vCPUs (AMD EPYC).", "r²SCAN+rVV10 relaxation of a slab in our DFT code, 5 runs (72 to 152 atoms): 60 to 535 s each on 16 vCPUs (AMD EPYC).", "r²SCAN+rVV10 single point of a slab in our DFT code, 5 runs (72 to 152 atoms): 39 to 547 s each on 16 vCPUs (AMD EPYC, Intel Xeon)."]}